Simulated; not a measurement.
{"formula": "Ba5Sb4", "space_group": "Cmce", "property": "point defect", "of": {"defect": "Ba vacancy", "site": ["Ba", "4a", 0, 0, 0]}, "method": {"name": "HSE06 supercell at one k-point, with the atoms held where r²SCAN+rVV10 left them after a search in PBEsol, and corrected for its size", "program": "VASP 6.6.1, with our DFT code for the band gap and the permittivities, and pydefect 0.10.1 for the correction"}, "notes": ["Charges from +2 to −4 were calculated, in a supercell of 54 atoms whose images lie 12.8 Å apart. There, at one mean-value k-point, away from Γ, VASP relaxed 14 defect structures with PBEsol, and then, with r²SCAN+rVV10, the best at each charge that the defect held. A relaxation stops, often at its first step in the second functional, once it is predicted to gain under 4 meV more in the first or 8 meV in the second, and that gain is counted. One that runs out of steps may have up to 50 meV left. The size correction (after Kumagai and Oba) uses a static permittivity of 18 to 20 by axis. Of two sites it is on the one that is lowest at a charge of 0, by 0.56 eV in PBEsol. Its other charges were started only there, and on another site its levels may differ."], "caution": "The crystal's structure or ground state is in some doubt; see the notes after the results.", "values": {"host_band_gap_eV": 0.73, "stable_charges": null, "transition_levels": [{"charges": "0/-1", "above_valence_band_eV": null, "below_conduction_band_eV": null}, {"charges": "-1/-2", "above_valence_band_eV": null, "below_conduction_band_eV": null}, {"charges": "-2/-4", "above_valence_band_eV": null, "below_conduction_band_eV": null}]}, "structure": {"cell": {"a": 17.788, "b": 9.055, "c": 9.102}, "sites": [["Ba", "4a", 0, 0, 0], ["Ba", "16g", 0.1462, 0.1697, 0.3342], ["Sb", "8d", 0.1987, 0, 0], ["Sb", "8f", 0, 0.1129, 0.6127]], "relaxed_in": "r²SCAN+rVV10", "starting_structure": "a measured one from the Crystallography Open Database"}, "ground_state": {"method": "r²SCAN+rVV10", "program": "our DFT code", "energy_above_hull_meV_per_atom": 0, "magnetic_order": "none"}, "notes_on_the_results": {"notes": ["VASP then ran HSE06 on two of the defect's structures and on the perfect cell, with the atoms held. Those are the states that were stable in r²SCAN or might become so, and the hybrid hasn't tested any other charge. The valence-band top is the perfect cell's highest level, moved by r²SCAN's step from its k-point to the true top, and the gap of 0.7 eV is HSE06's by our DFT code. These values leave out spin–orbit coupling, which narrows the ground state's gap by 0.02 eV.", "The study in r²SCAN has these doubts. At a charge of −4, but for the move of the conduction-band bottom to HSE06's, electrons are bound hardly more deeply than in the perfect crystal, if at all, and may lie on the host. So that charge isn't counted. Two or more of the vacancy's holes can bond the anions around it in many ways, and the search began from few of those. In our tests on cations' vacancies a wider one lowered some states by over 1 eV, and changed the stable charges of 25 of 38, mostly by adding a positive one low in the gap. So at the charges that hold that many holes the energy may be too high, and a stable charge or a level may be missing or wrong. Whether a charge more positive than −3 is stable isn't known, since that turns on an energy that this method can't give. Whether a charge more negative than −3 is stable isn't known, since that turns on an energy that this method can't give. The hybrid ran only on its structures, so a level beside a charge of −4 isn't settled here either.", "As the Fermi level rises through the gap, the defect's charge seems to go from 0 to −1, then −2, then −4. (0/−1) isn't settled: at a charge of 0, a further hole may well be held like the one before it, but this method can't show by how much. (−1/−2) isn't settled: at a charge of −1, its hole might trap itself in so polar a crystal, and no distortion that would trap it was calculated. (−2/−4) isn't settled: at a charge of −3, its hole might trap itself in so polar a crystal, and no distortion that would trap it was calculated. Whatever that state's energy, the charges −2 and −4 cross 0.69 eV above the valence-band top and 0.04 eV below the conduction-band bottom. The charge of −2 may not be stable at all, since the state at a charge of −3 may lie lower. It isn't known whether the defect can turn positive.", "Counting from the valence-band top, the study from r²SCAN+rVV10's energies, in the same gap, has (0/−1) not settled; (−1/−2) not settled; (−2/−4) unsettled at 0.66 eV. Not all of that study's levels are settled.", "At a charge of −2, its 6 nearest Sb (at first 3.54 to 3.67 Å away) move about 0.1 Å outwards, and its 8 nearest Ba (at first 4.24 to 4.29 Å away) move about 0.2 Å inwards. At a charge of −4, its 6 nearest Sb (at first 3.54 to 3.67 Å away) move about 0.1 Å outwards, and its 8 nearest Ba (at first 4.24 to 4.29 Å away) move about 0.15 Å inwards.", "The remaining notes are on the crystal's structure and ground state.", "In r²SCAN+rVV10, a gap as narrow as this crystal's is often half the real one, or less."], "on_the_method": {"known_error": "This sort of defect wasn't checked systematically, but donors' levels deeper than 0.1 eV were 0.3 eV from measured ones on average, and anion vacancies' 0.5 eV."}}, "run_times": {"this_property": ["Our DFT code, r²SCAN single point, 2 runs (18 atoms): 23 s (3×3×3 k-mesh) and 34 s (72 k-points) on 4 vCPUs (Intel Xeon).", "Our DFT code, r²SCAN single point with band energies, 2 runs (18 atoms, 36 k-points): 17 s (bands at 52 k-points) and 17 s (bands at 46 k-points) on 16 vCPUs (AMD EPYC).", "Our DFT code, r²SCAN single point with band energies, 2 runs (18 atoms, 36 k-points): 26 s (bands at 7 k-points) and 2.1 min (bands at 33 k-points) on 4 vCPUs (Intel Xeon).", "Our DFT code, HSE06 single point with band energies (18 atoms, 3×3×3 k-mesh, bands at 5 k-points): 6.2 min on 32 vCPUs (AMD EPYC).", "Our DFT code, r²SCAN single point with band energies (18 atoms, 36 k-points, bands at 4 k-points): 33 s on 4 vCPUs (AMD EPYC).", "Our DFT code, r²SCAN DFPT Γ-point phonons, permittivity and Born charges with their ground state (18 atoms, 36 k-points, further k-points of its own for the field's response): 2.6 min on 16 vCPUs (AMD EPYC).", "pydefect, finite-size charge corrections, 16 runs: 2 to 3 s each on 4 vCPUs, summing to 34 s.", "Its runs, timed or not, include those on the perfect crystal, and the semilocal search for the defect's structures."]}}